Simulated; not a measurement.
{"material": "amorphous Ta₇₈Ti₁₇Si₅ oxide", "nominal_atomic_percent": {"O": 70.5, "Si": 1.47, "Ta": 23.01, "Ti": 5.01}, "how_its_cells_were_made": "The learned potential PET-MAD-S 1.6 cooled 6 melts of about 100 atoms (starting temperature 4000 to 4400 K) at 89 to 97 K/ps, with its pressure corrected to DFT's, to 45% of their starting temperature, and then to 300 K in a few ps. VASP, in r²SCAN+rVV10 without spin, then relaxed each glass's atoms and volume at 0 K. Springs kept the hot anions from pairing. So fast a quench leaves more disorder than a real glass has, and the composition may really crystallise or unmix.", "cell": "Number 1 of 6. One cell's values scatter about the glass's.", "atoms_in_the_cell": {"O": 72, "Si": 1, "Ta": 24, "Ti": 5}, "structure": {"method": "A learned potential's quench, last relaxed in r²SCAN+rVV10 by our DFT code.", "cubic_cell_side_angstrom": 11.247, "positions_angstrom": {"O": [[3.71, 3.04, 4.92], [5.86, 5.57, 9.67], [10.54, 2.14, 0.61], [5.41, 8.73, 4.8], [2.09, 11.16, 7.71], [7.14, 5.02, 7.44], [3.59, 10.97, 9.84], [7.73, 3.57, 9.55], [8.93, 3.09, 7.08], [5.35, 3.19, 8.62], [2.04, 9.04, 2.61], [4.95, 6.32, 6.4], [4.22, 9.07, 7.28], [6.01, 0.99, 0.32], [0.81, 11.07, 1.22], [2.09, 1.92, 11.09], [8.51, 9.6, 4.3], [1.21, 2.32, 5.71], [1.95, 8.94, 0.03], [4.52, 0.87, 6.71], [10.79, 1.01, 7.38], [3.22, 4.7, 2.32], [10.16, 5.34, 5.08], [6.2, 1.94, 3.35], [7.3, 9.99, 10.48], [3.41, 4.4, 7.37], [7.44, 7.35, 5.62], [3.25, 6.49, 9.09], [6.45, 11.17, 5.21], [0.91, 4.48, 0.68], [10.06, 4.78, 2.39], [10.8, 9.4, 2.99], [0.57, 5.85, 9.47], [3.7, 7.0, 1.48], [9.18, 0.22, 1.84], [7.03, 9.76, 1.83], [1.79, 4.91, 4.97], [1.72, 2.51, 2.62], [9.72, 10.11, 8.65], [5.79, 4.44, 1.75], [8.64, 7.86, 1.79], [4.16, 2.44, 1.41], [0.13, 7.15, 1.2], [9.35, 5.75, 8.56], [6.24, 2.82, 5.98], [7.62, 7.18, 10.62], [9.1, 5.0, 11.12], [0.13, 4.35, 7.25], [2.39, 6.87, 6.59], [5.3, 4.99, 4.41], [6.15, 7.04, 2.21], [7.51, 1.11, 8.05], [3.83, 0.7, 4.15], [1.18, 0.15, 4.11], [3.62, 6.69, 4.21], [10.11, 9.54, 0.51], [3.44, 4.16, 10.66], [7.85, 2.84, 0.97], [8.98, 0.96, 10.24], [10.48, 3.52, 9.51], [0.56, 7.58, 4.49], [5.15, 8.83, 0.26], [2.64, 9.26, 5.13], [3.71, 10.76, 0.98], [5.7, 10.83, 8.92], [7.47, 9.6, 7.3], [0.09, 9.81, 6.17], [0.5, 11.21, 9.95], [0.02, 6.97, 7.24], [1.22, 8.9, 8.68], [10.0, 2.62, 4.68], [7.74, 4.71, 4.41]], "Si": [[10.74, 4.88, 8.68]], "Ta": [[7.02, 2.91, 7.67], [5.41, 10.67, 10.85], [9.11, 2.9, 10.81], [3.9, 7.95, 5.65], [2.52, 3.46, 1.08], [7.06, 9.43, 5.47], [2.1, 0.13, 11.07], [4.27, 4.75, 9.14], [3.97, 10.83, 7.85], [2.24, 1.76, 4.24], [6.74, 5.68, 5.72], [6.02, 2.52, 1.64], [0.5, 6.17, 5.62], [3.33, 8.78, 1.25], [3.57, 4.83, 5.56], [0.26, 10.55, 7.94], [7.82, 5.59, 9.67], [0.91, 9.57, 4.45], [10.66, 2.65, 6.47], [4.76, 5.77, 2.64], [8.82, 9.65, 2.41], [1.6, 7.12, 8.42], [10.3, 0.29, 0.31], [7.92, 10.69, 8.82]], "Ti": [[0.4, 8.9, 1.35], [10.72, 5.48, 0.9], [5.31, 1.41, 4.99], [9.38, 4.19, 3.96], [6.99, 8.03, 0.97]]}}, "density": {"method": "The volume that VASP's r²SCAN+rVV10 gave after the learned potential's quench.", "known_error": "It was 4% from the measured density (root mean square) in 45 oxide glasses and dense films.", "g_per_cm3": 6.72}, "thermal_conductivity": {"method": "Calculated by the harmonic theory of Allen and Feldman, in r²SCAN+rVV10 without spin, by our plane-wave PAW DFT code. That relaxed the cell's atoms again at its volume, to 0.003 eV/Å, and found its force constants by perturbation theory, at 500 eV and Γ. They were interpolated to 4×4×4 wavevectors, with the long-ranged forces of the Born charges. A mode's diffusivity sums its couplings to the others by the heat flux, and we gave that sum's delta function a Gaussian's standard deviation of 1.1 meV, which is four spacings of the lower half of the modes. The modes have Bose–Einstein statistics, and the structure is frozen at every temperature. Anharmonicity, the long free paths of sound waves, any electrons' heat and a film's interfaces are left out.", "known_error": "It usually reads low, and it failed its check on films. For about 55 bulk oxide glasses at room temperature, it gave a median 0.8 of the measured value, and 0.65 to 1.1 for eight in ten. About a quarter of those were measured as diffusivities, which we multiplied by our own heat capacities. For 19 oxide and nitride films the median was 0.8 too, but that range was 0.5 to 1.6, and it predicted the changes between one laboratory's films no better than assuming none. In–Zn and In–Ga–Zn oxides read 0.45 to 0.75, and no oxide of Hf or Zr could be checked. Other temperatures are nearly unchecked, and the cold values can be much lower still, as Si₃N₄'s was at 100 K.", "at_300_k_w_per_m_k": 0.675, "along_x_y_and_z_at_300_k_w_per_m_k": [0.738, 0.685, 0.603], "by_temperature_w_per_m_k": {"100 K": 0.349, "150 K": 0.471, "200 K": 0.56, "250 K": 0.626, "300 K": 0.675, "400 K": 0.741, "500 K": 0.781, "600 K": 0.805}}, "dielectric_response": {"method": "Perturbation theory in r²SCAN+rVV10 by our DFT code, on a shifted 2×2×2 mesh, with the ions' part from the harmonic modes at Γ. One soft mode can dominate that part in a cell.", "known_error": "These weren't themselves checked against measurements. In 356 oxide cells both constants were a median 2% above those of a method in VASP, whose static constant erred by about 25% against measured oxides. That one was 1.6 to 1.8 times too high for five of nine films with much La or Zr, and only 0.4 to 0.6 of the four highest measured constants, those of Nb₂O₅, SrTa₂O₆, LaLuO₃ and a bismuth borate.", "electronic_dielectric_constant": 4.3, "static_dielectric_constant": 20.4, "mean_born_charges_e": {"O": -2.51, "Si": 3.85, "Ta": 6.27, "Ti": 5.28}}, "run_times": ["r²SCAN+rVV10 relaxation, perturbation theory with a field and Allen–Feldman sums in our DFT code (102 atoms): 776 s on 16 vCPUs (AMD EPYC)."]}